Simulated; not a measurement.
{"material": "A free film of tetragonal (P4₂/nmc) ZrO2 with (100) faces, 8 layers of cations thick, at its crystal's own lattice, with 1 × (HF taken up) on each face of the cell", "series": ["A free film of tetragonal (P4₂/nmc) ZrO2 with (100) faces, 8 layers of cations thick, at its crystal's own lattice, with both faces ended alike. What changes is the ending.", "A free film of a compound in the phase tetragonal (P4₂/nmc) with (100) faces, 8 layers of cations thick, at its crystal's own lattice, with 1 × (HF taken up) on each face of the cell. What changes is the compound.", "A free film of ZrO2 with faces that come from the fluorite cube's {110}, 8 layers of cations thick, at its crystal's own lattice, with 1 × (HF taken up) on each face of the cell. What changes is the phase and its face.", "A free film of tetragonal (P4₂/nmc) ZrO2 with (100) faces, 8 layers of cations thick, at its crystal's own lattice, with n × (HF taken up) on each face of the cell. What changes is the number n."], "method": "Plane-wave PAW DFT in VASP 6.6.1, with static nuclei and a 600 eV cutoff, on a neutral periodic film of Zr16O32F2H2 with 14 Å of vacuum and a dipole correction. It was cut from the crystal's r²SCAN+rVV10 structure (indexed on a cell of 3.595, 3.595 and 5.204 Å at 90.0°, 90.0° and 90.0°), with a face of 5.204 × 7.189 Å at 90.0°. Energies are on a 2×1 k-mesh that is shifted off Γ. Levels are on a 2×2 one with Γ, which can miss a band's edge, and so are HSE06's energies, as differences from r²SCAN+rVV10's. One-shot HSE06 is HSE06's energy and levels on r²SCAN+rVV10's orbitals, without self-consistency. There is no vibrational energy, substrate or electrode. The learned potential PET-MAD, with an electrostatic term of ours, relaxed 423 arrangements of a face on 1 cut of the crystal, with the inside held, and then 48 whole films. It also relaxed 2 starts made from the forms that like films take at another thickness or strain, in a smaller cell or in a like compound. With steps from PET-MAD, r²SCAN+rVV10 relaxed 3 structures, and this is the lowest that keeps the phase. The others ended +0.05 and +0.12 eV from it. No larger cell was searched, and no other phase unless this film or a like one fell into it. Every atom was free, with no symmetry. The other functionals' values are single points on that structure and on its crystal's. By our own marks, a film keeps its phase if at most a twentieth of its middle layers' bonds break, as few are new, and as vectors they lie within 0.3 Å of the crystal's on average, and keep 40% of the differences between their lengths. A bond that moves by over 1.2 Å counts as broken.", "known_errors": ["We have no measured energy for this sort of ending.", "The crystals' ionisation energies in HSE06, one-shot or self-consistent, against 9 from photoemission on oxides and GaN: 7% off on average (our mark is 10%), and 3 are too large in size; the changes between them are 71% off (mark 50%), and 24 of 27 go the right way. This missed our marks.", "A search with twice the effort, from another seed, found a lower form, by over 0.02 J/m², in 3 of 34 films with an ending or moved ions that keep their phase. The largest gain was 0.09 J/m², or 8% of their mean surface energy.", "The records give the forms so found, but a film with no such start may have missed as much.", "With hydrogen on the faces, the levels depend on which of several nearly tied arrangements is lowest. In 33 of our first 94 watered films with several forms, those within 0.1 eV of each other differed by over 0.5 eV in the vacuum's step, and by up to 1.9 eV, or 30% of an ionisation energy.", "In PBEsol, Quantum ESPRESSO's energies for each area differ from VASP's by 1.1% on average, in 82 of our bare films.", "On average over the 319 of our bare ZrO2 films that had both, one-shot HSE06 differs from self-consistent HSE06 by 0.2% in the energy for each area, +0.05 eV (+0.6%) in the ionisation energy and +0.12 eV (+2.4%) in the gap."], "doubts": ["Some of these results are doubtful; see the notes after them."], "thickness_at_the_crystal's_density_nm": 1.44, "r²SCAN+rVV10_phase": "Of the 96 bonds that its middle has as cut, it has broken 2, and it has made 0 new. As vectors they lie 0.17 Å from the crystal's, and have 96% of the differences between their lengths. The coordination there is 6.5. So it keeps its phase.", "energies": {"about": "The film's energy over that of its crystal and the gases, for the area of its two faces, so it's their mean. The cell takes up 2 HF, as free molecules at 0 K.", "surface_energy_J_per_m2": {"r²SCAN+rVV10": 0.663, "r²SCAN": 0.46, "PBEsol": 0.425, "LDA": 0.538, "one-shot HSE06": 0.39, "spread_as_percent_of_the_main_value": 41}, "the_compound's_usual_phase": "monoclinic (P2₁/c)", "the_film's_energy_over_that_phase's_crystal_and_the_gases_meV_per_cation": {"r²SCAN+rVV10": 254.4, "r²SCAN": 214.1, "PBEsol": 202.6, "LDA": 211.9, "one-shot HSE06": 210.6}, "its_own_crystal's_part_of_that_meV_per_cation": {"r²SCAN+rVV10": 60.9, "r²SCAN": 79.8, "PBEsol": 78.7, "LDA": 54.7, "one-shot HSE06": 96.6}, "coverage": "2.67 × (HF taken up) per nm²", "energy_of_the_change_from_the_bare_film_eV": {"for": "each (HF taken up)", "r²SCAN+rVV10": -2.146, "r²SCAN": -1.989, "PBEsol": -1.795, "LDA": -2.155, "one-shot HSE06": -1.808, "methods_agree_on_the_sign": "yes"}}, "r²SCAN+rVV10_stress": {"about": "The film's stress beyond its crystal's, as the mean of its two faces. It's positive where a face would shrink, and x is along the cell's first axis.", "surface_stress_N_per_m": {"xx": -1.34, "yy": 2.95, "xy": -0.48}}, "levels_eV": {"the_top's_vacuum_over_the_bottom's": {"r²SCAN+rVV10": 0.0, "r²SCAN": 0.0, "PBEsol": 0.0, "LDA": 0.0}, "about_the_edges": "Against the vacuum beside each face. The film's own edges are its last filled and first empty levels, wherever in the film they lie. The crystal's edges are those of the bulk, placed by the mean potential at the middle layers' cations, so they leave out surface states and confinement.", "the_film's_own_edges": {"r²SCAN+rVV10": {"top": {"ionisation_energy": 7.6, "electron_affinity": 3.06}, "bottom": {"ionisation_energy": 7.6, "electron_affinity": 3.05}, "gap": 4.55}, "one-shot HSE06": {"top": {"ionisation_energy": 8.35, "electron_affinity": 2.58}, "bottom": {"ionisation_energy": 8.35, "electron_affinity": 2.57}, "gap": 5.77}}, "the_crystal's_edges": {"r²SCAN+rVV10": {"top": {"ionisation_energy": 7.69, "electron_affinity": 3.11}, "bottom": {"ionisation_energy": 7.68, "electron_affinity": 3.1}, "gap": 4.58}, "one-shot HSE06": {"top": {"ionisation_energy": 8.4, "electron_affinity": 2.62}, "bottom": {"ionisation_energy": 8.4, "electron_affinity": 2.61}, "gap": 5.79}}}, "r²SCAN+rVV10_structure": {"about": "Coordinations are Hoppe's effective ones, with their weighted bond lengths. An anion's charge is Bader's, with its hydrogens'. A face's anions are those down to 1.2 Å under its outer layer of cations.", "space_group_within_0.05_A": "P-1", "its_cut_leaves_two_like_faces": true, "the_crystal": {"coordination": 6.7, "bond_A": 2.156, "bader_charge_e": 2.69, "anions": ["8 O on 4 cations at 2.23 Å, -1.34 e"]}, "layers_of_cations_from_the_top": {"coordination": [5.7, 6.9, 6.5, 6.6, 6.6, 6.5, 6.9, 5.7], "bond_A": [2.089, 2.168, 2.147, 2.153, 2.153, 2.148, 2.168, 2.089], "bader_charge_e": [2.66, 2.69, 2.68, 2.69, 2.69, 2.68, 2.69, 2.66]}, "spacings_between_them_A": [1.473, 2.042, 1.652, 1.939, 1.652, 2.041, 1.473], "their_changes_from_the_crystal's_percent": [-18.1, 13.6, -8.1, 7.9, -8.1, 13.6, -18.1], "each_face's_anions_and_any_foreign_ones_inside": {"top": ["1 F on 1 cation at 1.93 Å, -0.72 e", "3 O on 3 cations at 2.11 Å, -1.31 e", "1 OH on 2 cations at 2.25 Å, -0.71 e"], "bottom": ["1 F on 1 cation at 1.93 Å, -0.72 e", "3 O on 3 cations at 2.11 Å, -1.31 e", "1 OH on 2 cations at 2.25 Å, -0.71 e"]}, "cell_A": [[5.204, 0.0, 0.0], [0.0, 7.189, 0.0], [0.0, 0.0, 30.3]], "fractional_positions": {"F": "0.0156 0.7249 0.7685; 0.4834 0.0258 0.2315", "H": "0.6469 0.4662 0.7401; 0.8512 0.2839 0.2598", "O": "0.7413 0.4461 0.7132; 0.2962 0.0141 0.7112; 0.8169 0.0107 0.7073; 0.2441 0.5025 0.7031; 0.8279 0.7301 0.6529; 0.3360 0.7662 0.6491; 0.3352 0.2405 0.6464; 0.8324 0.2605 0.6458; 0.2212 0.5041 0.5922; 0.7062 0.9889 0.5918; 0.7179 0.5068 0.5885; 0.1969 0.9992 0.5836; 0.3107 0.2564 0.5307; 0.8035 0.2458 0.5295; 0.8054 0.7539 0.5294; 0.3022 0.7454 0.5291; 0.1965 0.0053 0.4709; 0.6933 0.9966 0.4706; 0.6952 0.5046 0.4705; 0.1881 0.4943 0.4693; 0.3017 0.7515 0.4164; 0.7810 0.2437 0.4115; 0.7924 0.7614 0.4082; 0.2777 0.2465 0.4078; 0.6664 0.4900 0.3542; 0.1637 0.5101 0.3536; 0.1629 0.9844 0.3509; 0.6709 0.0205 0.3471; 0.2547 0.2480 0.2969; 0.6819 0.7399 0.2927; 0.2026 0.7365 0.2888; 0.7576 0.3046 0.2868", "Zr": "0.0742 0.7752 0.7065; 0.0663 0.2465 0.6985; 0.5668 0.0012 0.6568; 0.5274 0.5054 0.6510; 0.0081 0.7503 0.5878; 0.0234 0.2527 0.5852; 0.5038 0.9971 0.5326; 0.5092 0.5044 0.5314; 0.9896 0.2463 0.4686; 0.9949 0.7536 0.4674; 0.4755 0.4980 0.4148; 0.4906 0.0003 0.4121; 0.9715 0.2453 0.3490; 0.9321 0.7493 0.3431; 0.4326 0.5040 0.3015; 0.4247 0.9754 0.2935"}}, "notes_on_the_results": {"doubts": ["The bare film leaves this phase, so the energy of the change from it includes that, and is only rough. "]}, "run_times": ["a crystal's r²SCAN+rVV10 relaxation in VASP, with steps from PET-MAD, 10 runs (12 to 24 atoms): 274 to 1,537 s each on 16 vCPUs (AMD EPYC, Intel Xeon).", "a search of the faces with the learned potential PET-MAD, 5 runs (48 to 52 atoms): 190 to 466 s each on 16 vCPUs (AMD EPYC, Intel Xeon).", "a film's r²SCAN+rVV10 relaxation in VASP, with steps from PET-MAD, 12 runs (48 to 52 atoms): 285 to 2,186 s each on 16 vCPUs (AMD EPYC, Intel Xeon).", "relaxations with the learned potential PET-MAD, 4 runs (48 to 52 atoms): 47 to 116 s each on 8 vCPUs (AMD EPYC, Intel Xeon).", "a film's single points in VASP, in r²SCAN+rVV10, r²SCAN, PBEsol and the LDA, with Bader's charges by critic2, 2 runs (48 to 52 atoms): 654 to 831 s each on 16 vCPUs (AMD EPYC).", "a film's one-shot HSE06 single point in VASP, after one in r²SCAN+rVV10, 2 runs (48 to 52 atoms): 587 to 1,002 s each on 16 vCPUs (Intel Xeon).", "a crystal's single points in VASP, in r²SCAN+rVV10, r²SCAN, PBEsol and the LDA, with Bader's charges by critic2 (12 atoms): 193 s on 8 vCPUs (AMD EPYC).", "a crystal's one-shot HSE06 single point in VASP, after one in r²SCAN+rVV10, 3 runs (12 atoms): 183 to 250 s each on 8 vCPUs (AMD EPYC).", "a crystal's single points in VASP, in r²SCAN+rVV10, r²SCAN, PBEsol and the LDA, with Bader's charges by critic2, 2 runs (12 atoms): 155 to 179 s each on 16 vCPUs (AMD EPYC).", "a film's HSE06 single point in VASP, after one in r²SCAN+rVV10 (48 atoms): 3,158 s on 32 vCPUs (AMD EPYC).", "a crystal's HSE06 single point in VASP, after one in r²SCAN+rVV10 (12 atoms): 925 s on 32 vCPUs (AMD EPYC).", "a crystal's r²SCAN+rVV10 relaxation in VASP, with steps from PET-MAD, 2 runs (12 atoms): 330 to 446 s each on 8 vCPUs (Intel Xeon).", "a molecule's r²SCAN+rVV10 relaxation in VASP, and its single points in the other functionals (2 atoms): 496 s on 16 vCPUs (AMD EPYC)."]}